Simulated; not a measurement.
{"formula": "Pd2GeSb", "space_group": "P2_1/c", "property": "electric field gradients and quadrupole couplings", "method": {"name": "r²SCAN", "program": "our DFT code", "known_error": "In our tests on 74 crystals, 83 quadrupole couplings of various elements lay typically 10% from the measured ones, and within 25% four times in five, though small ones can be far off."}, "notes": ["The gradients are for atoms at rest. Vzz is the tensor's principal value of largest size. A coupling is the size of eQVzz/h, for the isotope's tabulated quadrupole moment Q (Stone, IAEA, INDC(NDS)-0833, 2021). A site's number counts its element's sites in the structure's order.", "Spin–orbit coupling is left out, which can move the gradients at and beside Sb. In our tests it moved some heavy elements' by next to nothing, and Bi's in Bi₂Se₃ by over half."], "caution": "Some of these results are doubtful; see the notes after them.", "values": {"sites": {"Pd1": {"Vzz_1e21_V_per_m2": -1.74, "asymmetry": 1.0, "isotope": "105Pd", "quadrupole_coupling_size_MHz": 27.7, "highest_NQR_line_MHz": 7.34}, "Pd2": {"Vzz_1e21_V_per_m2": -4.26, "asymmetry": 0.74, "isotope": "105Pd", "quadrupole_coupling_size_MHz": 68.0, "highest_NQR_line_MHz": 18.8}, "Ge": {"Vzz_1e21_V_per_m2": -8.28, "asymmetry": 0.49, "isotope": "73Ge", "quadrupole_coupling_size_MHz": 39.2, "highest_NQR_line_MHz": 6.41}, "Sb": {"Vzz_1e21_V_per_m2": 6.29, "asymmetry": 1.0, "isotope": "121Sb", "quadrupole_coupling_size_MHz": 82.6, "highest_NQR_line_MHz": 21.9}}}, "structure": {"cell": {"a": 7.714, "b": 6.699, "c": 5.712, "beta": 91}, "sites": [["Pd", "4e", 0.1031, 0.1977, 0.0027], ["Pd", "4e", 0.3491, 0.7264, 0.5147], ["Ge", "4e", 0.118, 0.5725, 0.8044], ["Sb", "4e", 0.3699, 0.0914, 0.7224]], "relaxed_in": "r²SCAN", "starting_structure": "a calculated one from the Alexandria database"}, "ground_state": {"method": "r²SCAN", "program": "our DFT code", "energy_above_hull_meV_per_atom": 46, "magnetic_order": "none"}, "notes_on_the_results": {"notes": ["By Löwdin's projections, Sb's p orbital along the axis of Vzz holds 1.04 electrons, and the two across it 1.11 each on average. These counts move charge from anions to cations, so they compare only between sites with like neighbours, and to about 0.03 electron. In our tests an imbalance of under 0.2 electron followed the gradient poorly.", "The gradient at Pd1 and Pd2 is what is left of large parts that cancel. In our repeats of gradients over 0.3 × 10²¹ V/m² that passed our other checks, our DFT code's and VASP's sizes differed by over a quarter at 3 of 36 sites of Pd and 12 of 55 of Pt.", "At Pd1, Pd2 and Ge, a coarser mesh of k-points may change the gradient by up to a quarter, or by 0.04 × 10²¹ V/m² where it is small.", "Where the asymmetry is near 1, Vzz's sign and axis say little.", "The remaining notes are on the crystal's structure and ground state.", "Started from a learned potential's guess instead, DFT relaxes the crystal into another form, with space group P2_1/c and 18.76 Å³ per atom, which is 9 meV per atom lower, and which the energy above the hull doesn't count."]}, "run_times": {"this_property": ["Our DFT code, r²SCAN single point with electric field gradients, 2 runs (16 atoms): 35 s (280 k-points) and 69 s (672 k-points) on 16 vCPUs (Intel Xeon).", "Our DFT code, r²SCAN single point (16 atoms, 280 k-points): 88 s on 16 vCPUs (Intel Xeon).", "Together these used 51 vCPU-minutes."]}}